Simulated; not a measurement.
{"conductor": "Mo3Al (A15)", "space_group": "Pm-3n (223)", "shape": "a free-standing wire along [100]", "atoms_in_the_bare_cut's_repeat": "Al4Mo12", "nominal_diameter_nm_at_r²SCAN's_lattice": 0.79, "series": ["The wires of Mo3Al (A15) along [100]", "Conductors' bare wires of about 0.8 nm in diameter"], "about": "The ballistic conductance counts the channels that are open along the current, with the atoms at rest. It's the most that this perfect periodic structure could pass, with ideal contacts, and isn't a resistivity: a real line conducts far less once it's longer than a mean free path, and roughness can scatter its surface's states most.", "method": "Plane-wave PAW DFT in VASP, in r²SCAN, PBEsol and RPBE, at 450 eV, with the datasets Al and Mo_pv, about 11 Å of vacuum and no dipole correction. The structure is r²SCAN's, and in PBEsol and RPBE it's scaled evenly to that method's own bulk volume, without being relaxed again. The self-consistent run, which gives the work function, has a Gaussian smearing of 0.06 eV, and k-points that span 60 Å or more. In its fixed potential we took the bands and their slopes at 39 k-points in r²SCAN, on a mesh that is 3 times as fine near the Fermi level. Our own script then continued each level linearly across its cell of that mesh, found the chemical potential at 300 K, and averaged the number of open channels over the electrons' energies. The bulk's values are calculated likewise, along the same direction. The nominal diameter and cross-section are those of a cylinder that holds the conductor's atoms at the bulk's mean volume for an atom. The excess energy is at 0 K, over as much of the bulk crystal as its atoms make. 1 fΩ m² is 10⁻¹⁵ Ω m², and one quantum is 77.5 µS.", "structure_found_by": "Of the round cuts of about this diameter through the crystal, we took the one that breaks the fewest bonds for its girth and keeps near the formula, by a count of bonds and not by DFT. It keeps r²SCAN's bulk lattice along its axis, in the shortest repeat. PBEsol relaxed all its atoms, both as cut and from a shaken start with no symmetry. The shaken one ended no lower, to within 6 meV, so r²SCAN then relaxed the other. Longer repeats and other packings weren't searched, so it needn't be the lowest form, and a real wire might reconstruct or break up. r²SCAN's relaxation has 0.1 eV of smearing, and k-points that span 80 Å or more. With those it also tried a start with parallel moments and one with mixed signs. The cell is 0.113 eV lower with moments, so it was relaxed again with them, and the other methods start from those. Each method's final run also started from larger moments, whose state is taken, with no further relaxation, if it's over 3 meV lower. r²SCAN was also searched again with its final run's settings, from parallel and mixed moments, and the lowest settled state is taken if it's over 3 meV lower, in that method alone and with no further relaxation. Another magnetic order may be lower still.", "tests": "Our sums gave free electrons' exact conductance within 1% in one, two and three dimensions, but they can miscount at a node or a small gap, usually upwards, unless the mesh there is very fine. Several metals' bulk conductances are within about 1% of those that a second code, our DFT code, gave by another method, and CoSi's and CuAl2's within 3%. A finer mesh moved most tested bulks' by at most about 1%. In six wires, of Cu, Ru, Mo, NiAl, CoSi and NbAs, a cutoff of 600 eV, 5 Å more vacuum or denser k-points in the self-consistent run moved r²SCAN's conductance by at most 1.3%, its excess energy by 0.2% and its work function by 0.09 eV (2%). Two other settings matter more. ", "lab_check": "The conductance hasn't been checked against measurements. The work functions missed our check, on 24 clean faces of ten elements, in films of 1.5 nm or more, against Derry, Kern and Worth's recommended values (as arXiv:1902.07811 quotes them). On average r²SCAN's were 0.28 eV (5.9%) off, PBEsol's 0.20 eV (4.2%) and RPBE's 0.41 eV (8.7%), mostly too low, where our mark was 5%. Their changes between faces were 38 to 43% off, against a mark of 35%, though about 89% had the right sign.", "doubts": ["Some of these results are doubtful; see the notes after them."], "results": {"r²SCAN": {"ballistic_conductance_along": {"[100]": {"in_quanta_of_2e2_over_h": 5.02, "per_area_of_the_cross_section_per_fOhm_m2": 0.794, "the_bulk's_per_fOhm_m2": 0.575, "over_the_bulk's": 1.38, "quanta_with_the_chemical_potential_shifted_by_eV": {"-0.2": 6.55, "-0.1": 5.4, "+0.1": 5.56, "+0.2": 5.54}, "percent_in_the_up_spin": 60, "conductivity_over_the_bulk's_if_all_states_had_one_lifetime": 1.21}}, "density_of_states_at_the_chemical_potential_per_eV_and_atom_of_the_conductor": 0.674, "the_bulk's_density_of_states": 0.425, "work_function_eV": 4.19, "excess_energy_eV_per_atom": 1.516, "excess_energy_per_nominal_surface_J_m2": 3.16, "moments_in_the_atoms'_spheres_muB": {"least": -0.06, "most": 0.46, "sum": 2.46}, "another_state_of_the_spins": {"from": "larger starting moments", "the_cell's_energy_over_the_state_above_eV": 0.003, "moments_muB": {"least": -0.09, "most": 0.47, "sum": 2.57}}}, "PBEsol": {"lengths_scaled_by": 0.9939, "ballistic_conductance_along": {"[100]": {"in_quanta_of_2e2_over_h": 6.89, "per_area_of_the_cross_section_per_fOhm_m2": 1.1, "the_bulk's_per_fOhm_m2": 0.556, "over_the_bulk's": 1.98, "quanta_with_the_chemical_potential_shifted_by_eV": {"-0.2": 5.27, "-0.1": 6.41, "+0.1": 7.06, "+0.2": 6.6}, "percent_in_the_up_spin": 58, "conductivity_over_the_bulk's_if_all_states_had_one_lifetime": 1.52}}, "density_of_states_at_the_chemical_potential_per_eV_and_atom_of_the_conductor": 1.07, "the_bulk's_density_of_states": 0.406, "work_function_eV": 4.19, "excess_energy_eV_per_atom": 1.551, "excess_energy_per_nominal_surface_J_m2": 3.28, "moments_in_the_atoms'_spheres_muB": {"least": -0.01, "most": 0.22, "sum": 1.02}}, "RPBE": {"lengths_scaled_by": 1.0081, "ballistic_conductance_along": {"[100]": {"in_quanta_of_2e2_over_h": 6.39, "per_area_of_the_cross_section_per_fOhm_m2": 0.994, "the_bulk's_per_fOhm_m2": 0.564, "over_the_bulk's": 1.76, "quanta_with_the_chemical_potential_shifted_by_eV": {"-0.2": 5.31, "-0.1": 6.18, "+0.1": 7.05, "+0.2": 6.2}, "percent_in_the_up_spin": 58, "conductivity_over_the_bulk's_if_all_states_had_one_lifetime": 1.39}}, "density_of_states_at_the_chemical_potential_per_eV_and_atom_of_the_conductor": 1.11, "the_bulk's_density_of_states": 0.461, "work_function_eV": 4.0, "excess_energy_eV_per_atom": 1.34, "excess_energy_per_nominal_surface_J_m2": 2.75, "moments_in_the_atoms'_spheres_muB": {"least": -0.04, "most": 0.28, "sum": 1.24}}, "PBEsol+SOC": {"no_result": "It's magnetic in PBEsol, and we added spin–orbit coupling only where there are no moments."}}, "agreement_on_the_conductance_per_area": {"[100]": {"range_across_methods_as_percent_of_their_mean": 32, "it_is": "above the bulk's in every method"}}, "inside_the_wire": {"about": "In r²SCAN. The shares of the conductance along [100] weigh each state by its projections on the atoms' spheres, which favour d orbitals.", "a_bond_joins_atoms_of_the_ideal_cut_within_A": 3.32, "percent_of_the_bulk's_bonds_lost": 35, "mean_change_in_a_bond's_length_percent": -2.9, "widest_distance_across_between_nuclei_A": 6.4, "percent_of_atoms_that_lost_a_bond": 88, "percent_of_the_conductance_on_those": 89}, "structure_in_r²SCAN": {"repeat_A": [[4.9501, 0.0, 0.0]], "currents'_directions": {"[100]": [1.0, 0.0, 0.0]}, "atoms_A": [["Mo", 2.475, 3.959, 7.397], ["Mo", 0.0, 5.034, 8.472], ["Al", 0.0, 2.449, 7.352], ["Mo", 0.0, 4.971, 6.023], ["Mo", 2.475, 6.407, 7.459], ["Al", 2.475, 5.079, 9.983], ["Mo", 1.238, 2.742, 9.689], ["Mo", 3.713, 2.742, 9.689], ["Mo", 2.475, 1.603, 7.526], ["Al", 2.475, 5.204, 4.965], ["Mo", 1.338, 2.787, 5.099], ["Mo", 3.612, 2.787, 5.099], ["Al", 0.0, 7.466, 7.226], ["Mo", 0.0, 4.906, 10.828], ["Mo", 1.137, 7.332, 9.642], ["Mo", 3.813, 7.332, 9.642]], "their_moments_muB": [0.03, 0.03, 0.0, -0.07, -0.07, 0.0, 0.15, 0.15, 0.18, 0.0, 0.46, 0.46, 0.0, 0.18, 0.46, 0.46]}, "notes_on_the_results": {"doubts": ["It has moments in r²SCAN, unlike the bulk in these runs. r²SCAN tends to overestimate a metal's moments, so they may be too large or spurious.", "In r²SCAN two starts ended in different states of the spins. "]}, "run_times": ["r²SCAN relaxation of a bulk crystal, in VASP, 2 runs (8 atoms): 58 to 125 s each on 16 vCPUs (AMD EPYC).", "r²SCAN bands of a bulk crystal, in VASP (8 atoms): 304 s on 32 vCPUs (AMD EPYC).", "PBEsol relaxation of a bulk crystal, in VASP, 2 runs (8 atoms): 23 to 59 s each on 16 vCPUs (AMD EPYC, Intel Xeon).", "PBEsol bands of a bulk crystal, in VASP (8 atoms): 100 s on 32 vCPUs (AMD EPYC).", "RPBE relaxation of a bulk crystal, in VASP, 2 runs (8 atoms): 22 to 46 s each on 16 vCPUs (AMD EPYC, Intel Xeon).", "RPBE bands of a bulk crystal, in VASP (8 atoms): 127 s on 32 vCPUs (Intel Xeon).", "PBEsol bands with spin–orbit coupling of a bulk crystal, in VASP (8 atoms): 457 s on 32 vCPUs (Intel Xeon).", "PBEsol relaxation of a wire, in VASP, 2 runs (16 atoms): 467 to 770 s each on 32 vCPUs (AMD EPYC, Intel Xeon).", "r²SCAN relaxation of a wire, in VASP, 2 runs (16 atoms): 666 to 693 s each on 32 vCPUs (AMD EPYC, Intel Xeon).", "r²SCAN single point of a wire, in VASP, 5 runs (16 atoms): 270 to 2,101 s each on 32 vCPUs (AMD EPYC).", "r²SCAN relaxation of a wire, in VASP, which ended unfinished (16 atoms): 1,387 s on 32 vCPUs (AMD EPYC).", "r²SCAN bands of a wire, in VASP (16 atoms): 1,240 s on 32 vCPUs (Intel Xeon).", "r²SCAN single point of a bulk crystal, in VASP (8 atoms): 134 s on 16 vCPUs (AMD EPYC).", "PBEsol bands of a wire, in VASP (16 atoms): 1,039 s on 32 vCPUs (AMD EPYC).", "PBEsol single point of a wire, in VASP (16 atoms): 189 s on 32 vCPUs (AMD EPYC).", "PBEsol single point of a bulk crystal, in VASP (8 atoms): 107 s on 16 vCPUs (Intel Xeon).", "RPBE bands of a wire, in VASP (16 atoms): 1,181 s on 32 vCPUs (AMD EPYC).", "RPBE single point of a wire, in VASP (16 atoms): 217 s on 32 vCPUs (Intel Xeon).", "RPBE single point of a bulk crystal, in VASP (8 atoms): 110 s on 16 vCPUs (Intel Xeon)."]}